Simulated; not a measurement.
{"property": "capture of carriers at a defect's level", "host": "Hf₀.₅Zr₀.₅O₂ in hafnia's polar orthorhombic form, with Hf and Zr in alternate (001) planes", "formula": "HfZrO4", "space_group": "Pc", "defect": "Ga on a site of Hf next to Y on a site of Hf", "symbol": "Ga_Hf–Y_Hf", "level": "(+2/+1)", "series": ["Capture at the levels of Ga_Hf–Y_Hf in Hf₀.₅Zr₀.₅O₂ in hafnia's polar orthorhombic form, with Hf and Zr in alternate (001) planes", "Capture at the (+2/+1) level of Ga_Hf in Hf₀.₅Zr₀.₅O₂ in hafnia's polar orthorhombic form, with Hf and Zr in alternate (001) planes, alone and with a neighbouring defect", "Capture at the (+2/+1) level of Y_Hf in Hf₀.₅Zr₀.₅O₂ in hafnia's polar orthorhombic form, with Hf and Zr in alternate (001) planes, alone and with a neighbouring defect"], "method": "Every value is calculated by DFT, and not measured, in our plane-wave PAW DFT code. Each is under its method's name: the screened hybrid HSE06; DD-r²SCAN, which is r²SCAN with a share of 1/ε∞ = 0.205 of unscreened exact exchange; the middle-range hybrid HISS; or plain r²SCAN, whose gap is too narrow. The cell has 144 sites, on r²SCAN's lattice, with one mean-value k-point and smooth cutoffs centred on 510 eV (HSE06 and HISS) and 540 eV (DD-r²SCAN and r²SCAN). Each charge's start came from a search of many sites, shapes and spins in r²SCAN and HSE06, on an earlier build. HSE06 relaxed those starts. To find two states that a downhill path joins, one charge's structure is then given the other charge and relaxed. Each method relaxed both states at those spins, and followed each along the line through the minima, with closed shells kept unpolarised. Lower electronic states were searched for at both minima's structures, and not at the other points. The points take a looser SCF tolerance than the default, which moved a test's energy by under 0.2 meV. Where the carrier leaves its orbital on the defect, the difference of the two curves is extended as a straight line. Levels have Kumagai and Oba's correction (Phys. Rev. B 89, 195205), and count from that method's own band edges. The ions beyond the cell are added, as a second vibration that a point charge displaces, to the relaxation energies, Huang–Rhys factors, light, barriers and cross-sections. Cross-sections follow Alkauskas, Yan and Van de Walle (Phys. Rev. B 90, 075202), on each method's anharmonic curves. All take HSE06's electron–phonon coupling with the bands within 26 meV of the edge, uncorrected for the cell's charge, and a point charge's Sommerfeld factor at HSE06's harmonic mean mass. That analysis is by our own code. There is no spin–orbit coupling, dispersion term, vibrational entropy or narrowing of the gap by vibrations.", "lab_check": {"result": "This kind missed most of the marks that were set before it was compared with measurements. Only its levels passed. The figures are HSE06's, mostly for Si, Ge and GaN, and no gate oxide or silicon nitride was checked.", "levels": "Passed in HSE06 and DD-r²SCAN, and missed in the other two. 55 of 57 were found, and missed by 0.13 eV on average (10% of the gap), and by up to 0.67. DD-r²SCAN's missed by 0.13, HISS's by 0.18 and r²SCAN's by 0.28. Differences within a host missed by 0.14 eV, which is 90% of their mean size, though those over 0.2 eV had the right sign in 93% of pairs. The only three in oxides (Ga₂O₃ and ZnO) were all about 0.4 eV too shallow (34 to 71% of their depth). HSE06's gaps of GaN and AlN are 8% too narrow, and the other hybrids' 5 to 16% too wide. Oxides' gaps may be further off.", "relaxation_energies": "Missed. 20 were too large by 0.17 eV on average (53% of the measured mean), as an offset and not a factor, and the other hybrids' were larger still. In GaN about 0.07 eV of that comes from how the measured ones are defined. Changes within a host were good to 28%, and those over 0.1 eV had the right sign in 96% of pairs. Ten phonon energies were 37% too low, largely as they leave out the ions beyond the cell.", "light": "Missed. All 16 energies were too low, by 0.45 eV on average (17%; DD-r²SCAN's missed by 12% and HISS's by 11%) and by up to 1.3 in ZnO, though changes over 0.2 eV within a host all had the right sign. Ten widths in GaN were within 11% on average, but their order was unreliable.", "cross_sections": "Missed badly. 30 of 44 got a value. The 16 that release under three times their relaxation energy were off by a median factor of 10, and by up to 10⁵. The other 14 were off by a median factor of about 6,000, and by up to 10¹⁰ or more, nearly all too low, as were all 7 at attractive centres.", "barriers": "Missed. The cross-sections' own had a value for only 11, which missed by 0.02 eV on average, or as much as their size. Of the 16 classical barriers on the curves, 8 were under 0.1 eV, and the rest were 0.12 to 2.3 eV. So a high barrier or a small cross-section here doesn't show that the real capture is slow."}, "known_error": "A random sample, of 69 levels of 25 defects, was repeated in HSE06 in a cell about twice as large, at one k-point. In gaps over 2 eV the levels moved by 0.3% of the gap on average, the relaxation energies by 1.5% of their mean and the barriers by 5% of theirs. In narrower gaps those were 1.3%, 7% and 27%, the last mostly in a few cases. Cross-sections typically moved under twofold, but at worst by over 10⁵ (in Ge). By the later, fuller set of those repeats, about one in nine distances between the minima, and one in seven Huang–Rhys factors, moved by 10% or more. Searching 26 crossings in all coordinates changed their barriers by about 20% of their mean, and lowered 5 by over 0.1 eV. In a small cell, VASP's HSE06 repeated 172 sums of the two relaxation energies to 0.3% of their mean in the wider gaps, and to 0.5% in the narrower. In one more it ended in another electronic state, and was 55% higher. A barrier that rests on an extended curve is rough. Searching 61 defects again, with three times the random moves, found a lower state at 7 of their 183 stable charges (4%).", "definitions": "Q is the mass-weighted distance along the straight line from the higher charge's minimum (x = 0) to the lower's (x = 1). A charge's relaxation energy is its energy at the other's structure above its own minimum. Its phonon energy is from the cell's curvature along Q about that minimum, and its Huang–Rhys factor counts the phonons in its relaxation. A barrier on the curves is the least classical energy at which the two states meet, with the carrier at its band's edge. Tunnelling or a crossing off the line can make a real activation energy far lower, and a repulsive centre's field adds to it. Marcus's is (released − λ)²/4λ, for the mean relaxation energy λ, where the two are within twofold. A capture is inverted if it releases more than the final charge's relaxation energy. Light's energies are vertical ones, between the level and that band's edge. They're given where they lie in the gap and both charges keep the carrier on the defect, and don't show that it glows. A width is at half height, for a Gaussian. It takes one vibration along the line for all those in the cell, and so is narrower than they would give wherever soft and stiff ones both take part. A cross-section is for direct capture by many phonons alone, into one final structure, and is the coefficient over √(3kT/m), with the density-of-states mass. It leaves out capture through excited or hydrogen-like states, other vibrations, Auger capture and light, so a real one can be far larger. The carrier is taken to be in its band, though many oxides trap holes by themselves. A host's atom between the sites, with an empty site beside it, has sometimes just swung aside by about 1 Å, with its bonds whole. A small v is a vacancy.", "notes_with_values_in_HSE06_unless_they_name_another_method": ["In this host HSE06 traps a hole with no defect, about 0.35 eV from its band's edge. So a defect binds one only by as much as its level is deeper than that.", "Some of these results are doubtful; see the notes after them."], "band_gap_eV": {"HSE06": 5.62, "DD-r²SCAN": 6.33, "HISS": 6.49, "r²SCAN": 4.47}, "level_above_valence_band_eV": {"HSE06": 0.5, "DD-r²SCAN": 0.91, "HISS": 1.02, "r²SCAN": -0.11}, "distance_between_the_minima_u½Å": {"HSE06": 3.23, "DD-r²SCAN": 3.34, "HISS": 3.44, "r²SCAN": 2.45}, "longest_move_of_an_atom_Å": {"HSE06": 0.17, "DD-r²SCAN": 0.18, "HISS": 0.18, "r²SCAN": 0.13}, "part_of_each_relaxation_energy_from_ions_beyond_the_cell_eV": 0.29, "states": [{"charge": 2, "net_spin_μB": 2, "structure_in_HSE06": "One Ga lies 0.46 Å from a 7-fold site of Hf, with 5 O at 1.84 to 2.02 Å. One Y lies on a 7-fold site of Hf, with 8 O at 2.15 to 2.99 Å. Those two atoms are 3.63 Å apart. Of the host's other atoms, these have drawn together: O–O from 2.53 to 1.45 Å. Of the host's other atoms, these have drawn apart: O–Zr from 2.03 to 3.11 Å.", "relaxation_is_a_rough_one_from_an_extended_curve_in": "HSE06, DD-r²SCAN and r²SCAN", "relaxation_energy_eV": {"HSE06": 1.02, "DD-r²SCAN": 1.18, "HISS": 1.35, "r²SCAN": 0.74}, "phonon_energy_meV": {"HSE06": 26, "DD-r²SCAN": 27, "HISS": 28, "r²SCAN": 21}, "Huang_Rhys_factor": {"HSE06": 32.0, "DD-r²SCAN": 37.0, "HISS": 42.0, "r²SCAN": 25.0}}, {"charge": 1, "net_spin_μB": 1, "structure_in_HSE06": "One Ga lies 0.46 Å from a 7-fold site of Hf, with 5 O at 1.84 to 2.01 Å. One Y lies on a 7-fold site of Hf, with 8 O at 2.16 to 3.06 Å. Those two atoms are 3.71 Å apart. Of the host's other atoms, these have drawn together: O–O from 2.53 to 1.45 Å. Of the host's other atoms, these have drawn apart: O–Zr from 2.03 to 3.17 Å.", "relaxation_energy_eV": {"HSE06": 1.29, "DD-r²SCAN": 1.36, "HISS": 1.46, "r²SCAN": 0.91}, "phonon_energy_meV": {"HSE06": 30, "DD-r²SCAN": 30, "HISS": 30, "r²SCAN": 30}, "Huang_Rhys_factor": {"HSE06": 37.0, "DD-r²SCAN": 40.0, "HISS": 42.0, "r²SCAN": 24.0}}], "electron_capture": {"reaction": "Ga_Hf–Y_Hf(+2) + e⁻ → Ga_Hf–Y_Hf(+1)", "centre": "attractive", "energy_released_eV": {"HSE06": 5.12, "DD-r²SCAN": 5.42, "HISS": 5.47, "r²SCAN": 4.57}, "barrier_rests_on_an_extended_curve_in": "HSE06, DD-r²SCAN, HISS and r²SCAN", "barrier_on_the_curves_eV": {"HSE06": "over 2.5", "DD-r²SCAN": "over 2.5", "HISS": "over 2.5", "r²SCAN": "over 2.5"}, "Marcus's_barrier_eV": {"HSE06": "over 2.5", "DD-r²SCAN": "over 2.5", "HISS": "over 2.5", "r²SCAN": "over 2.5"}, "emitted_light_eV": {"HSE06": 3.83, "DD-r²SCAN": 4.06, "HISS": 4.01, "r²SCAN": 3.66}, "its_width_at_0_K_eV": {"HSE06": 0.54, "DD-r²SCAN": 0.54, "HISS": 0.56, "r²SCAN": 0.52}, "doubts_on_the_cross_section": "In HSE06 the capture releases over three times its relaxation energy, where one vibration gives far too little, and other routes usually take over. An attractive centre often captures much faster through its hydrogen-like states.", "direct_multiphonon_cross_section_at_300_K_cm²": {"HSE06": "under 1e-24", "DD-r²SCAN": "under 1e-24", "HISS": "under 1e-24", "r²SCAN": "under 1e-24"}, "in_HSE06": {"coupling_eV_per_u½Å": 0.0093, "coupling_taken_at": "Ga_Hf–Y_Hf(+2)", "Sommerfeld_factor_at_300_K": 18.0}}, "hole_capture": {"reaction": "Ga_Hf–Y_Hf(+1) + h⁺ → Ga_Hf–Y_Hf(+2)", "centre": "repulsive", "energy_released_eV": {"HSE06": 0.5, "DD-r²SCAN": 0.91, "HISS": 1.02, "r²SCAN": -0.11}, "barrier_rests_on_an_extended_curve_in": "HSE06, DD-r²SCAN and r²SCAN", "barrier_on_the_curves_eV": {"HSE06": 0.09, "DD-r²SCAN": 0.02, "HISS": 0.02}, "Marcus's_barrier_eV": {"HSE06": 0.09, "DD-r²SCAN": 0.03, "HISS": 0.03, "r²SCAN": 0.26}, "absorbed_light_that_frees_the_carrier_eV": {"HSE06": 1.79, "DD-r²SCAN": 2.27, "HISS": 2.48, "r²SCAN": 0.8}, "direct_multiphonon_cross_section_at_300_K_cm²": {"HSE06": 5.3e-17, "DD-r²SCAN": 6e-16, "HISS": 5e-16, "r²SCAN": 2.7e-20}, "its_range_among_the_hybrids_in_decades": 1.1, "in_HSE06": {"coupling_eV_per_u½Å": 0.045, "coupling_taken_at": "Ga_Hf–Y_Hf(+2)", "Sommerfeld_factor_at_300_K": 0.016, "coefficient_at_300_K_cm³_per_s": 3.9e-10, "cross_section_cm²": {"150 K": 5.8e-18, "450 K": 1.5e-16}, "its_activation_energy_near_300_K_eV": 0.08}}, "agreement_between_methods": {"the_level_lies": {"in the gap's lower half": "HSE06, DD-r²SCAN and HISS", "outside the gap": "r²SCAN"}, "the_lower_barrier_on_the_curves_is": {"the hole's": "HSE06, DD-r²SCAN, HISS and r²SCAN"}, "the_electron's_capture_is": {"inverted": "HSE06, DD-r²SCAN, HISS and r²SCAN"}, "the_hole's_capture_is": {"not inverted": "HSE06, DD-r²SCAN, HISS and r²SCAN"}, "range_of_λ_among_the_hybrids_as_percent_of_its_mean": 19}, "atoms_in_HSE06": {"orbital_that_takes_the_carrier": "By Löwdin's projections at x = 0.5 and one k-point, which can make like atoms differ, it has 63% on O11 (mostly p), 7% on O13 (mostly p) and 5% on O6 (mostly p), and 7% on the half of the atoms that is furthest from the defect.", "bonds_and_near_distances_that_change_most_Å_from_+2_to_+1": ["Zr1–O11 2.258 → 2.091", "Hf1–O14 2.144 → 2.280", "Hf1–O11 2.134 → 2.004", "O11–Y1 2.404 → 2.282", "Zr1–O15 2.186 → 2.295", "O12–Y1 2.988 → 3.058"], "columns": "atom | place at x = 0, in Å from the defect's middle | move to x = 1, in Å | moments at x = 0 and 1, in μB | Bader charges likewise", "nearest_atoms": ["Ga1 | -1.45 1.08 -0.12 | 0.01 -0.01 -0.01 | 0.00 0.00 | 2.03 2.03", "Y1 | 1.45 -1.08 0.12 | 0.08 -0.06 -0.04 | 0.01 0.00 | 2.29 2.29", "O1 | -1.85 2.80 -0.64 | 0.00 -0.01 0.00 | 0.01 0.01 | -1.36 -1.36", "O2 | -0.17 0.08 -1.14 | 0.01 -0.01 -0.01 | 0.01 0.01 | -1.37 -1.38", "O3 | -2.44 0.16 1.27 | 0.01 0.00 -0.01 | 0.00 0.00 | -1.36 -1.37", "O4 | -2.78 0.12 -1.24 | 0.00 0.00 0.00 | 0.00 0.00 | -1.37 -1.37", "O5 | -0.23 1.47 1.43 | 0.02 -0.04 -0.02 | 0.01 0.01 | -0.70 -0.71", "O6 | 0.67 -2.87 -0.79 | -0.07 -0.01 -0.01 | 0.04 0.00 | -1.36 -1.38", "O7 | 2.71 0.19 -1.26 | 0.01 0.05 0.01 | 0.00 0.00 | -1.40 -1.40", "O8 | 0.15 0.08 1.57 | 0.02 -0.05 -0.03 | 0.00 0.00 | -0.78 -0.77", "O9 | 2.15 -2.16 2.00 | 0.00 0.00 0.01 | 0.00 0.00 | -1.36 -1.36", "O10 | 2.89 0.23 1.41 | 0.01 0.01 0.01 | 0.00 0.00 | -1.39 -1.39", "O11 | 3.36 -2.28 -0.72 | 0.01 0.05 -0.01 | 0.77 0.00 | -0.85 -1.37", "O12 | -0.44 -2.70 1.77 | -0.01 -0.03 0.01 | 0.00 0.00 | -1.38 -1.38", "Zr1 | 3.92 -1.12 -2.57 | -0.02 -0.07 0.11 | 0.00 0.00 | 2.74 2.75", "Hf1 | 4.30 -4.02 0.09 | -0.07 0.15 -0.05 | 0.00 0.00 | 2.77 2.77", "O13 | 5.93 -2.87 -0.66 | 0.06 0.00 -0.01 | 0.04 0.00 | -1.35 -1.38", "O14 | 5.50 -5.27 1.34 | -0.01 0.02 -0.01 | 0.00 0.00 | -1.38 -1.39", "O15 | 5.49 -0.13 -3.73 | 0.01 0.00 0.01 | 0.00 0.00 | -1.38 -1.38"]}, "curves_in_HSE06": {"columns": "x | Q in u½Å | the cell's energy in eV above its own minimum, of Ga_Hf–Y_Hf(+2) | of Ga_Hf–Y_Hf(+1). Brackets mark a point that the curve leaves out, as one charge's electrons are changing their state there or before it, and a dash one that wasn't obtained.", "points": ["-1.70 | -5.49 | 2.604 | –", "-1.25 | -4.05 | 1.402 | –", "-0.82 | -2.66 | 0.603 | (2.477)", "-0.41 | -1.32 | 0.147 | 1.937", "0.00 | 0.00 | 0.000 | 1.006", "0.25 | 0.81 | 0.053 | 0.577", "0.50 | 1.62 | 0.205 | 0.262", "0.75 | 2.42 | 0.430 | 0.067", "1.00 | 3.23 | (0.624) | 0.000", "1.36 | 4.41 | (0.774) | 0.150", "1.72 | 5.56 | – | 0.615", "2.07 | 6.70 | – | 1.417", "2.43 | 7.85 | – | 2.621"]}, "host_crystal": {"primitive_cell_Å": ["0.0000 5.0511 0.0000", "-0.0077 0.0000 5.0781", "5.2654 0.0000 -0.0080"], "supercell_matrix": [[-2, 1, -1], [1, -2, -1], [-1, -2, 1]], "nearest_image_Å": 12.5, "means_over_directions_in_r²SCAN": {"optical_permittivity": 4.88, "static_permittivity": 23.6, "mean_longitudinal_optical_phonon_meV": 83}, "masses_of_one_band_and_valley_in_HSE06": {"electron": {"density_of_states": 1.8, "harmonic_mean": 1.8}, "hole": {"density_of_states": 2.5, "harmonic_mean": 1.7}}}, "notes_on_the_results": {"notes_with_values_in_HSE06_unless_they_name_another_method": ["The search for starts, in HSE06 or r²SCAN, met a state well under its own lowest Ga_Hf–Y_Hf(+2), at this charge or another, in which the host had rearranged further or another defect had formed. That state wasn't taken as a start.", "Ga_Hf–Y_Hf(+1) is never the lowest charge (a negative U), by at least 0.12 eV: +2 and 0 are equal at 0.38 eV from the valence band's edge.", "The search for starts, in HSE06 or r²SCAN, met a state well under its own lowest Ga_Hf–Y_Hf(+1), at this charge or another, in which the host had rearranged further or another defect had formed. That state wasn't taken as a start.", "In r²SCAN the level lies outside the gap, so one of the two charges would give up its carrier to a band.", "With no defect, this host traps two holes in HSE06 as an O–O bond, and this level is little deeper than that, if at all. "]}, "run_times": ["HSE06 relaxation and search for lower electronic states in our DFT code, 3 runs (144 atoms): 34 to 37 s each on one H100.", "HSE06 in our DFT code: both charges' relaxations, the points of both curves, and the searches for lower electronic states (144 atoms): 260 s on one H100.", "HSE06 relaxation of the perfect supercell, and band edges in the primitive cell, in our DFT code (144 atoms): 24 s on one H200.", "HSE06 electron–phonon couplings with the band edges in our DFT code (144 atoms): 109 s on one H100.", "DD-r²SCAN in our DFT code: both charges' relaxations, the points of both curves, and the searches for lower electronic states (144 atoms): 361 s on one H100.", "DD-r²SCAN relaxation of the perfect supercell, and band edges in the primitive cell, in our DFT code (144 atoms): 24 s on one H200.", "HISS in our DFT code: both charges' relaxations, the points of both curves, and the searches for lower electronic states (144 atoms): 384 s on one H100.", "HISS relaxation of the perfect supercell, and band edges in the primitive cell, in our DFT code (144 atoms): 34 s on one H200.", "r²SCAN in our DFT code: both charges' relaxations, the points of both curves, and the searches for lower electronic states (144 atoms): 2,402 s on 32 vCPUs (Intel Xeon Platinum 8375C).", "r²SCAN relaxation of the perfect supercell, and band edges in the primitive cell, in our DFT code (144 atoms): 17 s on 32 vCPUs (AMD EPYC)."]}